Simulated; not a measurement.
{"formula": "BaAl4O7", "space_group": "Pnma", "property": "point defect", "of": {"defect": "N on O's site", "site": ["O", "8d", 0.1899, 0.5312, 0.1453]}, "method": {"name": "HSE06 supercell at one k-point, with the atoms held where r²SCAN left them after a search in PBEsol, and corrected for its size", "program": "VASP 6.6.1, with our DFT code for the band gap and the permittivities, and pydefect 0.10.1 for the correction", "known_error": "Only two deep acceptors' levels were checked, which were 0.06 and 0.13 eV deeper than measured."}, "notes": ["Only the nearest neighbours are listed, so longer bonds may be left out.", "The remaining notes are on the crystal's structure and ground state.", "The gap in r²SCAN is typically 20 to 30% too narrow, by our tests."], "caution": "Some of these results are doubtful; see the notes after them.", "structure": {"cell": {"a": 10.264, "b": 12.891, "c": 4.898}, "sites": [["Ba", "4c", 0.1664, 0.25, 0.2266], ["Al", "8d", 0.0922, 0.6319, 0.2937], ["Al", "8d", 0.1569, 0.0016, 0.7997], ["O", "4c", 0.3384, 0.25, 0.7082], ["O", "8d", 0.0693, 0.1162, 0.8024], ["O", "8d", 0.1097, 0.6134, 0.6454], ["O", "8d", 0.1899, 0.5312, 0.1453]], "relaxed_in": "r²SCAN", "starting_structure": "a calculated one from the Materials Project"}, "values": {"host_band_gap_eV": 6.03, "stable_charges": null, "transition_levels": [{"charges": "+3/+2", "above_valence_band_eV": 0.53, "below_conduction_band_eV": 5.5}, {"charges": "+2/0", "above_valence_band_eV": null, "below_conduction_band_eV": null}, {"charges": "0/-1", "above_valence_band_eV": 2.38, "below_conduction_band_eV": 3.65}]}, "ground_state": {"method": "r²SCAN", "program": "our DFT code", "energy_above_hull_meV_per_atom": 40, "magnetic_order": "none"}, "notes_on_the_results": {"notes": ["Charges from +3 to −1 were calculated, in a supercell of 96 atoms whose images lie 9.8 Å apart. There, at one mean-value k-point, away from Γ, VASP relaxed 20 defect structures with PBEsol, and then, with r²SCAN, the best at each charge that the defect held. A relaxation stops, often at its first step in the second functional, once it is predicted to gain under 4 meV more in the first or 8 meV in the second, and that gain is counted. One that runs out of steps may have up to 50 meV left. The size correction (after Kumagai and Oba) uses a static permittivity of 8.6 to 16.8 by axis. Of three sites it is on the one that is lowest at a charge of −1, by 0.64 and 0.89 eV in PBEsol. Its other charges were started only there, and on another site its levels may differ. Of the four sites that O has, only three were calculated.", "VASP then ran HSE06 on five of the defect's structures and on the perfect cell, with the atoms held. Those are the states that were stable in r²SCAN or might become so, and the hybrid hasn't tested any other charge. The valence-band top is the perfect cell's highest level, moved by r²SCAN's step from its k-point to the true top, and the gap of 6.0 eV is HSE06's by our DFT code.", "The study in r²SCAN has these doubts. The closed shell at a charge of +1 came out unstable beside a stable open one, from whose structure it wasn't started. So a lower form or spin of it may have been missed, and its energy and levels aren't settled. The hybrid ran only on its structures, so a level beside a charge of +1 isn't settled here either.", "As the Fermi level rises through the gap, the defect's charge seems to go from +3 to +2, then 0, then −1. (+3/+2) lies 0.53 eV above the valence-band top and 5.50 eV below the conduction-band bottom. (+2/0) isn't settled, and came out 1.56 eV above the valence-band top and 4.47 eV below the conduction-band bottom. It takes more than one electron at once (negative U), and there the charge +1 lies 0.46 eV higher. (0/−1) lies 2.38 eV above the valence-band top and 3.65 eV below the conduction-band bottom.", "Counting from the valence-band top, the study from r²SCAN's energies, in the same gap, has (+3/+2) at 0.67 eV; (+2/0) at 1.41 eV; (0/−1) at 2.45 eV. Not all of that study's levels are settled.", "At a charge of −1, it has 3 Al at 1.81 Å, where O had 3 Al at 1.79 Å, and lies 0.3 Å off the site. At a charge of 0, with one unpaired electron and 80% of the atoms' spin on one N, it has 3 Al at 1.85 Å, where O had 3 Al at 1.79 Å. At a charge of +2, with one unpaired electron and 72% of the atoms' spin on one N, it has 1 O at 1.39 Å and 1 Al at 1.92 Å, where O had 3 Al at 1.79 Å (of which 2 Al are now 2.00 to 2.37 Å away), and lies 0.5 Å off the site, and 3 O atoms have moved 0.9 to 1.0 Å towards the defect's site. At a charge of +3, it has 1 O at 1.31 Å and 1 Al at 1.93 Å, where O had 3 Al at 1.79 Å (of which 2 Al are now 2.02 to 2.56 Å away), and lies 0.9 Å off the site, and one O atom has moved 1.7 Å towards the defect's site.", "At a charge of +3, HSE06 leaves a force of 1.3 eV/Å, net of any in the perfect cell, on an atom, so that state might gain up to some tenths of an eV by relaxing.", "At a charge of +2 and +1 at least one starting structure didn't settle, or rearranged the whole cell, and is left out.", "In the study in r²SCAN, the last hole at a charge of +3 is bound hardly more deeply, if at all, than one that traps itself in the perfect crystal, which gains 1.15 eV with its self-interaction avoided. So it may belong or pass to the host, and that charge may not be stable. HSE06 often makes so wide a gap too narrow, by a few tenths of an eV or, in the widest, by over 2 eV, so levels may lie further from one edge or both than is given, and one just inside the true gap may be missed.", "The remaining notes are on the crystal's structure and ground state.", "The crystal's relaxation began in space group Pmc2_1 with 48 atoms in the primitive cell, and ended within 0.03 Å of the higher symmetry of space group Pnma.", "Another structure of this formula, one built by analogy with a form of SrAl₄O₇, in space group C2/c, lies 24 meV per atom below the crystal."]}, "run_times": {"this_property": ["Our DFT code, r²SCAN single point (48 atoms, 16 k-points): 42 s on 4 vCPUs (Intel Xeon).", "Our DFT code, r²SCAN single point (48 atoms, 72 k-points): 41 s on 16 vCPUs (Intel Xeon).", "Our DFT code, HSE06 single point with band energies (48 atoms, 8 k-points, bands at 1 k-point): 91 s on 32 vCPUs (AMD EPYC).", "Our DFT code, r²SCAN single point with band energies (48 atoms, 32 k-points, bands at 4 k-points): 15 s on 16 vCPUs (AMD EPYC).", "Our DFT code, r²SCAN DFPT Γ-point phonons, permittivity and Born charges with their ground state (48 atoms, 16 k-points, further k-points of its own for the field's response): 4.8 min on 16 vCPUs (Intel Xeon).", "pydefect, finite-size charge corrections, 25 runs: 2 to 4 s each on 4 vCPUs, summing to 65 s.", "Its runs, timed or not, include those on the perfect crystal, and the semilocal search for the defect's structures."]}}